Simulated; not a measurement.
{"formula": "RuAs2", "space_group": "Pnnm", "property": "thermal expansion", "method": {"name": "the quasi-harmonic approximation to first order (Grüneisen's relation), by finite displacements in r²SCAN", "program": "The DFT code for the forces and stresses, with our own scripts for the phonons and their sums", "known_error": "In our test of r²SCAN on 31 insulators without moments, mostly simple and all bonded in three dimensions, the mean coefficient near 300 K was typically 9% from the measured one, and nine in ten were within 20%, while the seven whose axes were compared, all uniaxial, were typically 1 × 10⁻⁶/K off along an axis and 4 at worst, which a crystal that expands more may exceed."}, "notes": ["The phonons are frozen waves at 6 special wavevectors, in supercells of up to 24 atoms, with the crystal pulled and pushed by up to 0.8%.", "The modes and the stiffness are kept as at 0 K, so above 300 K a real crystal's coefficient usually rises further than these do.", "The full quasi-harmonic approximation, which lets the crystal soften as it swells and here, as a simplification, takes each frequency as a straight line in the strain, tends to overshoot in insulators.", "The listed modes are at the volume of 0 K, and their Grüneisen parameters are for pressure from all sides. A single mode's is less sure than a group's, above all at a low frequency.", "Left out are defects, melting and other changes of phase, and any anharmonicity beyond the modes' shift with strain.", "A mean coefficient is over the directions, and at one temperature unless a range is named. The bulk moduli are Reuss's bound. Those at 0 and 300 K are the static lattice's at those temperatures' volumes, so they have only the softening that comes from swelling. The modes are grouped by frequency, and their Grüneisen parameters are weighted by heat capacity. Those, the thermal pressures and any compliances are at the volume of 0 K with zero-point motion, and the mean coefficient is the thermal pressure over three times the modulus there.", "Wavevectors q are in the reciprocal axes of the conventional cell."], "structure": {"cell": {"a": 5.435, "b": 6.202, "c": 3.001}, "sites": [["Ru", "2a", 0, 0, 0], ["As", "4g", 0.1708, 0.3668, 0]], "relaxed_in": "r²SCAN", "starting_structure": "a measured one from the Crystallography Open Database"}, "values": {"mean_linear_expansion_at_300_K_1e-6_per_K": 6.6, "expansion_by_axis_at_300_K_1e-6_per_K": {"a": 7.2, "b": 6.8, "c": 5.8}, "thermal_pressure_by_axis_at_300_K_MPa_per_K": {"a": 3.6, "b": 3.6, "c": 2.6}, "compliances_at_0_K_per_TPa": {"S11": 3.77, "S22": 2.77, "S33": 4.39, "S12": -0.81, "S13": -1.39, "S23": -0.11}, "mean_linear_expansion_by_temperature_1e-6_per_K": {"100 K": 3.4, "200 K": 5.9, "300 K": 6.6, "400 K": 6.9, "500 K": 7.0, "700 K": 7.1, "1000 K": 7.2, "1300 K": 7.2}, "mean_linear_expansion_from_300_to_1000_K_1e-6_per_K": 7.1, "fully_quasi_harmonic_expansion_at_300_K_1e-6_per_K": 6.8, "mean_gruneisen_parameter_at_300_K": 1.4, "mean_frequency_by_third_of_the_modes_cm-1": {"lowest": 137, "middle": 214, "highest": 271}, "gruneisen_parameter_by_third_of_the_modes": {"lowest": 0.9, "middle": 1.6, "highest": 1.7}, "part_of_mean_expansion_by_third_of_the_modes_1e-6_per_K": {"lowest": 1.6, "middle": 2.5, "highest": 2.6}, "thermal_pressure_at_300_K_MPa_per_K": 3.1, "zero_point_swelling_percent_of_volume": 0.35, "volume_at_300_K_Å3_per_atom": 16.98, "density_at_300_K_g_per_cm3": 8.18, "static_bulk_modulus_GPa": 160, "bulk_modulus_at_0_K_GPa": 158, "bulk_modulus_at_300_K_GPa": 156, "heat_capacity_at_constant_pressure_at_300_K_J_per_K_mol_atoms": 23.0, "specific_heat_at_300_K_J_per_g_K": 0.276, "calculated_wavevectors": [{"at": "q = (1/4, 0, 0)", "percent_of_zone": 12.5, "modes_as_cm-1_and_gruneisen_parameter": [[62, 0.8], [63, 0.9], [92, 1.4], [135, 0.6], [148, 1.5], [149, 1.2], [161, 0.8], [162, 0.7], [188, 1.57], [200, 1.58], [202, 1.93], [209, 1.81], [260, 1.64], [260, 1.62], [266, 1.84], [281, 1.64], [303, 1.5], [309, 1.66]]}, {"at": "q = (1/4, 1/2, 0)", "percent_of_zone": 12.5, "modes_as_cm-1_and_gruneisen_parameter": [[98, 0.7], [98, 0.7], [111, 0.8], [111, 0.8], [151, 1.3], [151, 1.3], [165, 1.2], [165, 1.2], [189, 1.69], [189, 1.69], [194, 1.55], [194, 1.55], [263, 1.83], [263, 1.83], [284, 1.62], [284, 1.62], [291, 1.6], [291, 1.6]]}, {"at": "q = (1/4, 0, 1/4)", "percent_of_zone": 25.0, "modes_as_cm-1_and_gruneisen_parameter": [[88, 1.3], [91, 0.5], [151, 0.9], [165, 0.9], [172, 0.92], [179, 0.96], [187, 1.33], [187, 1.6], [217, 1.7], [217, 1.89], [234, 1.8], [251, 1.49], [254, 2.02], [257, 1.67], [264, 1.93], [267, 1.72], [288, 1.43], [288, 1.57]]}, {"at": "q = (1/4, 1/2, 1/4)", "percent_of_zone": 25.0, "modes_as_cm-1_and_gruneisen_parameter": [[127, 0.9], [127, 0.9], [148, 1.3], [148, 1.3], [165, 1.0], [165, 1.0], [191, 1.27], [191, 1.27], [211, 1.88], [211, 1.88], [246, 1.63], [246, 1.63], [258, 1.93], [258, 1.93], [272, 1.65], [272, 1.65], [281, 1.53], [281, 1.53]]}, {"at": "q = (1/4, 0, 1/2)", "percent_of_zone": 12.5, "modes_as_cm-1_and_gruneisen_parameter": [[107, 0.8], [107, 0.8], [159, 0.7], [159, 0.7], [196, 0.8], [196, 0.8], [225, 1.49], [225, 1.49], [233, 1.87], [233, 1.87], [242, 1.57], [242, 1.57], [251, 1.61], [251, 1.61], [258, 1.99], [258, 1.99], [285, 1.86], [285, 1.86]]}, {"at": "q = (1/4, 1/2, 1/2)", "percent_of_zone": 12.5, "modes_as_cm-1_and_gruneisen_parameter": [[137, 0.8], [137, 0.8], [156, 1.0], [156, 1.0], [181, 0.98], [181, 0.98], [215, 1.32], [215, 1.32], [236, 2.13], [236, 2.13], [248, 1.29], [248, 1.29], [255, 1.82], [255, 1.82], [262, 1.67], [262, 1.67], [286, 1.86], [286, 1.86]]}]}, "measured": ["Measured: density 8.364 g/cm³ (loellingite, 298 K).", "Measured: density 8.25 g/cm³ (marcasite, from X-ray cell).", "Measured: volume 16.61 Å³/atom (diffraction)."], "ground_state": {"method": "r²SCAN", "program": "dft", "energy_above_hull_meV_per_atom": 0, "magnetic_order": "none"}, "notes_on_the_results": {"notes": ["As a check, a set that samples the zone more coarsely (2 special wavevectors, in supercells of up to 24 atoms) gives a mean coefficient of 6.6 × 10⁻⁶/K and a mean Grüneisen parameter of 1.40, both at 300 K. Along an axis the two sets' coefficients differ by up to 1.3 × 10⁻⁶/K. Both sets were chosen by the learned potentials PET-OMAD and PET-MAD, which give 5.2 and 5.3 × 10⁻⁶/K for the mean coefficient at 300 K, on structures that the potentials relaxed and DFT didn't.", "In the coarser set of wavevectors, the Grüneisen parameters of the groups of modes differ by up to 0.06, and their mean frequencies by up to 4%.", "No mode at these wavevectors has a negative Grüneisen parameter.", "In DFT the crystal has no imaginary mode at the wavevectors that were calculated for these numbers, near the volume that zero-point motion gives it. It is stable throughout the zone in the learned potentials PET-OMAD, PET-MAD and PET-OMat, on structures that the potentials relaxed and DFT didn't.", "A separate calculation of its harmonic spectrum, by frozen waves, found no imaginary mode at its own wavevectors.", "The remaining notes are on the crystal's structure and ground state.", "At its size, the gap in r²SCAN is typically 20 to 40% too narrow, by our tests, and can be under half the real one."]}, "run_times": {"this_property": ["The learned potential PET-OMAD, relaxation, and quasi-harmonic phonons in supercells (6-atom unit cell): 80 s on 4 vCPUs (Intel Xeon).", "The learned potential PET-MAD, relaxation, and quasi-harmonic phonons in supercells (6-atom unit cell): 1.7 min on 4 vCPUs (Intel Xeon).", "The learned potential PET-OMat, relaxation, and quasi-harmonic phonons in supercells (6-atom unit cell): 81 s on 4 vCPUs (Intel Xeon).", "r²SCAN single point, 20 runs (6 atoms, 500 k-points): 11 to 16 s each on 4 vCPUs (AMD EPYC), summing to 4.1 min.", "r²SCAN single point, 168 runs (24 atoms): from 26 s (128 k-points) to 82 s (168 k-points) on 16 vCPUs, summing to 2.5 h.", "Together these used 40 vCPU-hours."]}}